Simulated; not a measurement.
{"formula": "TiO2", "space_group": "I4_1/amd", "property": "point defect", "of": {"defect": "interstitial As"}, "method": {"name": "HSE06 supercell at one k-point, with the atoms relaxed from where r²SCAN left them after a search in PBEsol, and corrected for its size, with r²SCAN's changes of energy in a larger supercell of 144 atoms", "program": "VASP 6.6.1, with our DFT code for the band gap and the permittivities, and pydefect 0.10.1 for the correction", "known_error": "This sort of defect wasn't checked systematically, but donors' levels deeper than 0.1 eV were 0.3 eV from measured ones on average, and anion vacancies' 0.5 eV; those tests had no larger supercell and no relaxation in the hybrid. This method failed a later check on impurities of many sorts, though it would have passed without the cases in Ge. It missed 11 of 52 measured levels, and we allowed at most a fifth. With each missed one put at a band edge, it was off by 17% of the gap on average, and a guess of mid-gap by 24%. That leaves out 54 more, which it hadn't settled or hadn't been run for. Of the 33 in hosts other than Ge it missed 2, and was off by 9%, against that guess's 24%."}, "notes": ["Charges from +5 to −3 were calculated, in a supercell of 72 atoms whose images lie 9.6 Å apart. There, at one mean-value k-point, away from Γ, VASP relaxed 32 defect structures with PBEsol, and then, with r²SCAN, the best at each charge that the defect held. A relaxation stops, often at its first step in the second functional, once it is predicted to gain under 4 meV more in the first or 8 meV in the second, and that gain is counted. One that runs out of steps may have up to 50 meV left. The size correction (after Kumagai and Oba) uses a static permittivity of 27 to 57 by axis.", "Only its likeliest places were calculated, so a lower one may have been missed. Only the nearest neighbours are listed, so longer bonds may be left out.", "In such a compound of Ti, HSE06's gap may be too wide as well as too narrow, and the levels' depths err with it.", "The remaining notes are on the crystal's structure and ground state.", "The gap in r²SCAN is typically 20 to 30% too narrow, by our tests."], "caution": "Some of these results are doubtful; see the notes after them.", "structure": {"origin_choice": 2, "cell": {"a": 3.778, "c": 9.583}, "sites": [["Ti", "4a", 0, 0.75, 0.125], ["O", "8e", 0, 0.25, 0.0823]], "relaxed_in": "r²SCAN", "starting_structure": "a measured one from the Crystallography Open Database"}, "values": {"host_band_gap_eV": 3.67, "stable_charges": null, "transition_levels": [{"charges": "+5/+3", "above_valence_band_eV": null, "below_conduction_band_eV": null}, {"charges": "+3/+2", "above_valence_band_eV": null, "below_conduction_band_eV": null}, {"charges": "+2/+1", "above_valence_band_eV": null, "below_conduction_band_eV": null}, {"charges": "+1/0", "above_valence_band_eV": null, "below_conduction_band_eV": null}]}, "ground_state": {"method": "r²SCAN", "program": "our DFT code", "energy_above_hull_meV_per_atom": 0, "magnetic_order": "none"}, "notes_on_the_results": {"notes": ["VASP then relaxed the perfect cell and four of the defect's structures in HSE06, on the same lattice. The perfect cell's atoms moved by up to 0.01 Å, which gained 0.03 eV, and the defect's structures were given the same moves beforehand. The valence-band top is the perfect cell's highest level, moved by r²SCAN's step from its k-point to the true top. The gap of 3.67 eV is HSE06's by our DFT code on r²SCAN's structure, plus the 0.03 eV by which relaxing widened it at the cell's k-point.", "With r²SCAN, VASP also relaxed the states that are stable or nearly so in a larger supercell, of 144 atoms whose images lie 12.2 Å apart, and corrected them likewise. That changed their energies by +0.21 eV at +5, +0.14 eV at +4, +0.12 eV at +3 and −0.11 eV at +1. HSE06 wasn't run in that cell, and its energies at those charges are given the same changes.", "As the Fermi level rises through the gap, the defect's charge seems to go from +5 to +3, then +2, then +1, then 0. (+5/+3) isn't settled: at a charge of +4, its electron might trap itself in so polar a crystal, and no distortion that would trap it was calculated. Whatever that state's energy, the charges +5 and +3 cross 3.17 eV above the valence-band top and 0.50 eV below the conduction-band bottom. The charge of +3 may not be stable at all, since the state at a charge of +4 may lie lower. (+3/+2) isn't settled: at a charge of +2, its electron might trap itself in so polar a crystal, and no distortion that would trap it was calculated. (+2/+1) isn't settled: at a charge of +2, its electron might trap itself in so polar a crystal, and no distortion that would trap it was calculated. (+1/0) isn't settled: at a charge of +1, a further electron may well be held like the one before it, but this method can't show by how much. It isn't known whether the defect can turn negative.", "Counting from the valence-band top, the study from r²SCAN's energies, in HSE06's gap of 3.64 eV on r²SCAN's structure, has (+5/+3) unsettled at 2.90 eV; (+3/+2) not settled; (+2/+1) not settled; (+1/0) not settled. Not all of that study's levels are settled.", "At a charge of +3, it has 4 O at 1.80 to 1.98 Å. At a charge of +5, it has 5 O at 1.72 to 1.80 Å.", "At a charge of +1 it can rearrange, but the best such structure that was found misses being stable by 0.44 eV where it comes nearest: it has 4 O at 1.98 to 2.18 Å.", "The defect's own relaxation in HSE06 gained 0.03 eV at +5, 0.04 eV at +4, 0.04 eV at +3 and 0.03 eV at +1.", "At a charge of +5 the correction for the cell's size is 1.8 eV. It takes the charge as a point, and hasn't been tested here at so high a charge, so what rests on that state is less sure than usual.", "These further numbers aren't settled. By HSE06's own states, at +5, +4, +3 and +1, (+5/+4) lies 0.52 eV inside the conduction band.", "This defect has settled charges or levels only in r²SCAN, so no other functional confirms them.", "Across a series of dopants between the atoms in this crystal, r²SCAN, HSE06 and DD-RSH-CAM mostly agree on the trend of the levels that all three give as values. Among 14 dopants, 55 pairs of those levels have the same charges and lie at least 5% of the gap apart in some functional, and all three put 48 of these pairs in the same order. That leaves out any level that one of them doesn't settle, on which they may agree less. On whether a dopant can turn positive, negative, both or neither anywhere in the gap, they agree for 9 of the 9 whose stable charges all three give."]}, "run_times": {"this_property": ["Our DFT code, r²SCAN single point (6 atoms, 147 k-points): 3 s on 4 vCPUs (AMD EPYC).", "Our DFT code, HSE06 single point with band energies (6 atoms, 147 k-points, bands at 5 k-points): 23 s on 16 vCPUs (AMD EPYC).", "Our DFT code, r²SCAN single point with band energies (6 atoms, 243 k-points, bands at 4 k-points): 7 s on 4 vCPUs (AMD EPYC).", "Our DFT code, r²SCAN DFPT Γ-point phonons, permittivity and Born charges with their ground state (6 atoms, 200 k-points, further k-points of its own for the field's response): 23 s on 4 vCPUs (Intel Xeon).", "pydefect, finite-size charge corrections, 51 runs: 2 to 5 s each on 4 vCPUs, summing to 1.9 min.", "Its runs, timed or not, include those on the perfect crystal, and the semilocal search for the defect's structures."]}}